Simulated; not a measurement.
{"formula": "H6TeO6", "space_group": "P2_1/c", "property": "effective masses", "method": {"name": "r²SCAN+rVV10 without spin–orbit coupling or phonons, as the bare bands' conductivity masses, averaged over each edge's carriers at 300 K", "program": "The DFT code and BoltzTraP2 26.3.1"}, "notes": ["A carrier's mass is the harmonic mean over directions.", "The distance to the next band is the least at one k-point, among the states within 0.1 eV of the edge.", "Coordinates of k are in the reciprocal axes of the conventional cell.", "The remaining notes are on the crystal's structure and ground state.", "In a crystal of molecules, the gap in r²SCAN+rVV10 was typically 35 to 45% narrower than by G₀W₀ in our tests."], "caution": "Some of these results are doubtful; see the notes after them.", "values": {"electron_mass_mₑ": 0.61, "electron_masses_by_direction_mₑ": {"along [101]": 0.51, "along b": 0.64, "at 15° from [10−1]": 0.7}, "electron_density_of_states_mass_mₑ": 0.6, "effective_density_of_conduction_states_at_300_K_per_cm3": 1.2e+19, "conduction_bottom_at": "Γ", "distance_to_the_next_conduction_band_eV": 0.82, "hole_mass_mₑ": 15, "hole_masses_by_direction_mₑ": {"along b": 13, "at 23° from [10−1]": 13, "at 9° from [101]": 20}, "hole_density_of_states_mass_mₑ": 17, "effective_density_of_valence_states_at_300_K_per_cm3": 1.8e+21, "valence_top_at": "near k = (0.5, 0.25, 0)", "distance_to_the_next_valence_band_eV": 0.0}, "structure": {"cell": {"a": 6.402, "b": 9.21, "c": 8.251, "beta": 99.17}, "sites": [["H", "4e", 0.0432, 0.0729, 0.2956], ["H", "4e", 0.2315, 0.7168, 0.5331], ["H", "4e", 0.2431, 0.2021, 0.4879], ["H", "4e", 0.2911, 0.6688, 0.8044], ["H", "4e", 0.3132, 0.5409, 0.2391], ["H", "4e", 0.355, 0.0931, 0.1235], ["Te", "2a", 0, 0, 0], ["Te", "2d", 0.5, 0, 0.5], ["O", "4e", 0.0779, 0.5556, 0.2936], ["O", "4e", 0.1603, 0.6578, 0.6095], ["O", "4e", 0.2312, 0.097, 0.4585], ["O", "4e", 0.2454, 0.1237, 0.0308], ["O", "4e", 0.3594, 0.6769, 0.9207], ["O", "4e", 0.4611, 0.5523, 0.218]], "relaxed_in": "r²SCAN+rVV10", "starting_structure": "a calculated one from the Materials Project"}, "ground_state": {"method": "r²SCAN+rVV10", "program": "dft", "energy_above_hull_meV_per_atom": 0, "magnetic_order": "none"}, "notes_on_the_results": {"notes": ["The valence band comes within 0.02 eV of its top at Γ too.", "The remaining notes are on the crystal's structure and ground state.", "Learned potentials relaxed some other structures of this formula and put them higher, and DFT didn't calculate them, so one may still be lower."], "on_the_method": {"known_error": "We have no test on crystals of molecules or on bands as narrow as its holes', whose masses depend strongly on the functional, and whose real carriers often hop as small polarons."}}, "run_times": {"this_property": ["r²SCAN+rVV10 single point with band energies, 5 runs (52 atoms, 24 k-points): from 24 s (bands at 40 k-points) to 93 s (bands at 320 k-points) on 16 vCPUs (Intel Xeon), summing to 4.7 min.", "BoltzTraP2, band interpolation and Boltzmann transport (52 atoms, 9 bands, 493 irreducible k-points): 4 s on 4 vCPUs (AMD EPYC).", "Together these used 76 vCPU-minutes."]}}